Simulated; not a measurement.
{"formula": "Ti9ZnAl2", "space_group": "P4/mmm", "property": "magnetic moments under pressure", "method": {"name": "r²SCAN, from cells of slightly less and more volume with the shape and atoms relaxed, at 0 K", "program": "dft", "known_error": "In our tests of r²SCAN on three strongly magnetic metals, the net moment's fall with pressure was within 12% of the measured one in two of them, but three times too small in YFe₂, and in 29 crystals whose d ln m/d ln V was 1 or more, another meta-GGA found no magnetic order in half, and typically differed by a factor of two in the rest."}, "caution": "The crystal's structure or ground state is in some doubt; see the notes after the results.", "values": {"log_moment_slope_with_log_volume": 4.98, "hydrostatic_bulk_modulus_GPa": 108}, "structure": {"cell": {"a": 4.046, "c": 12.055}, "sites": [["Ti", "1a", 0, 0, 0], ["Ti", "2e", 0, 0.5, 0.5], ["Ti", "2g", 0, 0, 0.3309], ["Ti", "4i", 0, 0.5, 0.1657], ["Zn", "1c", 0.5, 0.5, 0], ["Al", "2h", 0.5, 0.5, 0.332]], "relaxed_in": "r²SCAN", "starting_structure": "a calculated one from the Alexandria database"}, "ground_state": {"method": "r²SCAN", "program": "dft", "energy_above_hull_meV_per_atom": 22, "magnetic_order": "antiferromagnetic"}, "notes_on_the_results": {"notes": ["With 2% less and more volume (steps of 0.02 in ln V), and the shape and atoms relaxed, in the same magnetic order, the pressure changes by +2.25 and −2.08 GPa, which is a bulk modulus of 108 GPa. Each 1% of volume changes a by 0.36% and c by 0.28%.", "The integral of the spin density's size, which is 0.38 μB per atom, changes by −10.26% when squeezed and by +9.66% when stretched, so d ln m/d ln V is 4.98.", "The remaining notes are on the crystal's structure and ground state.", "DFT often gives a metal weak moments that the real one lacks, so this one's may not be real."]}, "run_times": {"this_property": ["r²SCAN relaxation in a fixed cell, 5 runs (24 atoms, 242 k-points, spin-polarised): from 52 s (2 steps) to 92 s (3 steps) on 16 vCPUs (AMD EPYC), summing to 6.0 min."]}}